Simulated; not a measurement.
{"formula": "Al4C3", "space_group": "R-3m", "property": "point defect", "of": {"defect": "interstitial H"}, "method": {"name": "HSE06 supercell at one k-point, with the atoms held where r²SCAN left them after a search in PBEsol, and corrected for its size", "program": "VASP 6.6.1, with our DFT code for the band gap and the permittivities, and pydefect 0.10.1 for the correction", "known_error": "Hydrogen's levels were 0.09 eV from measured ones on average in eight semiconductors."}, "notes": ["Charges from +1 to −1 were calculated, in a supercell of 63 atoms whose images lie 9.8 Å apart. There, at one k-point, VASP relaxed 13 defect structures with PBEsol, and then, with r²SCAN, the best at each charge that the defect held. A relaxation stops, often at its first step in the second functional, once it is predicted to gain under 4 meV more in the first or 8 meV in the second, and that gain is counted. One that runs out of steps may have up to 50 meV left. The size correction (after Kumagai and Oba) uses a static permittivity of 15.3 to 17.1 by axis.", "Only a few of its possible places were calculated, so a lower one may have been missed. Only the nearest neighbours are listed, so longer bonds may be left out.", "The remaining notes are on the crystal's structure and ground state.", "The gap in r²SCAN is typically 20 to 30% too narrow, by our tests."], "structure": {"cell": {"a": 3.337, "c": 24.948}, "sites": [["Al", "6c", 0, 0, 0.1301], ["Al", "6c", 0, 0, 0.2935], ["C", "3a", 0, 0, 0], ["C", "6c", 0, 0, 0.2168]], "relaxed_in": "r²SCAN", "starting_structure": "a measured one from the Crystallography Open Database"}, "values": {"host_band_gap_eV": 2.16, "stable_charges": [1, -1], "transition_levels": [{"charges": "+1/-1", "above_valence_band_eV": 1.42, "below_conduction_band_eV": 0.74}]}, "ground_state": {"method": "r²SCAN", "program": "our DFT code", "energy_above_hull_meV_per_atom": 0, "magnetic_order": "none"}, "notes_on_the_results": {"notes": ["VASP then ran HSE06 on two of the defect's structures and on the perfect cell, with the atoms held. Those are the states that were stable in r²SCAN or might become so, and the hybrid hasn't tested any other charge. The valence-band top is the perfect cell's highest level, moved by r²SCAN's step from its k-point to the true top, and the gap of 2.2 eV is HSE06's by our DFT code.", "As the Fermi level rises through the gap, the defect's charge goes from +1 to −1. (+1/−1) lies 1.42 eV above the valence-band top and 0.74 eV below the conduction-band bottom. It takes more than one electron at once (negative U), and there the charge 0 lies 0.72 eV higher by a hydrogen-like estimate.", "Counting from the valence-band top, the study from r²SCAN's energies, in the same gap, has (+1/−1) at 1.45 eV.", "At a charge of +1, it has 1 C at 1.12 Å. At a charge of −1, it has 3 Al at 1.78 Å."]}, "run_times": {"this_property": ["Our DFT code, r²SCAN single point (7 atoms, 121 k-points): 3 s on 4 vCPUs (AMD EPYC).", "Our DFT code, HSE06 single point with band energies (7 atoms, 121 k-points, bands at 3 k-points): 17 s on 16 vCPUs (AMD EPYC).", "Our DFT code, r²SCAN single point with band energies (7 atoms, 432 k-points, bands at 4 k-points): 2 s on 4 vCPUs (AMD EPYC).", "Our DFT code, r²SCAN DFPT Γ-point phonons, permittivity and Born charges with their ground state (7 atoms, 256 k-points, 256-point k-mesh for the field's response in a reduced basis): 94 s on 16 vCPUs (Intel Xeon).", "pydefect, finite-size charge corrections, 15 runs: 2 to 3 s each on 4 vCPUs (AMD EPYC), summing to 35 s.", "Its runs, timed or not, include those on the perfect crystal, and the semilocal search for the defect's structures."]}}